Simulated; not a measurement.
{"formula": "Y4Ag3", "space_group": "I4/mmm", "property": "a calculation that gave no result", "of": {"calculation": "magnetocrystalline anisotropy", "settings": {"functional": "r2SCAN", "self-consistent": false}}, "method": {"name": "magnetocrystalline anisotropy, for the crystal as relaxed in r²SCAN", "program": "dft"}, "notes": ["The remaining notes are on the crystal's structure and ground state.", "r²SCAN can give a metal moments that are too large, or that the real one lacks, and can choose the wrong order."], "caution": "The crystal's structure or ground state is in some doubt; see the notes after the results.", "structure": {"cell": {"a": 3.684, "c": 26.304}, "sites": [["Y", "4e", 0, 0, 0.1613], ["Y", "4e", 0, 0, 0.4318], ["Ag", "2a", 0, 0, 0], ["Ag", "4e", 0, 0, 0.278]], "relaxed_in": "r²SCAN", "starting_structure": "a calculated one from the Alexandria database"}, "ground_state": {"method": "r²SCAN", "program": "dft", "energy_above_hull_meV_per_atom": 70, "magnetic_order": "ferromagnetic", "kind_of_order_is_decided_in_this_method": false}, "notes_on_the_results": {"notes": ["The anisotropy is not settled, since the spins' response to spin–orbit coupling could not be solved.", "The remaining notes are on the crystal's structure and ground state.", "The magnetic order is undecided, since the lowest states are too close to rank with confidence."]}, "run_times": {"this_calculation": ["r²SCAN single point with force-theorem magnetic anisotropy, stopped by an error (7 atoms, 200 k-points, spin-polarised): 29 s on 16 vCPUs (Intel Xeon)."]}}